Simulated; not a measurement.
{"property": "adsorption energy", "adsorbate": "BCl3", "adsorbate_name": "boron trichloride", "adsorbate_formula": "BCl3", "surface": "Pt(111), with a quarter layer of O in fcc hollows (2×2)", "series": ["Adsorption of BCl3 on metals with adsorbed O, changing the metal, with its usual cover of O"], "definition": "The energy of the slab with one adsorbate, less those of the relaxed clean slab and the free adsorbate, so that a negative one means binding. It has no zero-point, thermal or spin–orbit term.", "method": "Plane-wave PAW DFT, with a dipole correction and Gaussian smearing of 0.2 eV, extrapolated to none. r²SCAN+rVV10 relaxed the slabs at a cutoff of 570 eV with a shifted 2×2 mesh, and their energies are single points with a Γ-centred 3×3 mesh. rev-vdW-DF2 and vdW-DF2 each relaxed the lowest structure and its references again, with no search of its own (so a looser form may be lower in it) and with the slab scaled to its own lattice, at 510 eV (570 for vdW-DF2). The free adsorbate is in a box, at Γ with 0.01 eV of smearing. The DFT code's cutoffs are the middle of a smooth edge, and its single points have its search for lower electronic states. The slab's runs have no spin.", "slab": "The slab was cut from the bulk crystal, with 4 atomic layers. The lowest 2 are held at the bulk's places. Its cell has 64 Pt and 4 O, and one adsorbate on one side, which is 0.94 per nm².", "search": "The learned potential PET-MAD with D3 and another learned potential proposed poses from 208 starts and 48 further moves. DFT took a few steps in 10 trials, and went on to relax 2. The search was for the whole molecule, and didn't look for its reactions, whose products may lie much lower. Starts were put in contact, so a barrier may lie between the gas and a structure here.", "known_errors": "This sort of face wasn't checked against measurements. On others r²SCAN+rVV10 mostly bound small adsorbates too strongly, with mean errors of 23% for atoms, radicals and CO on bare metals, 31% for other molecules there and 41% on bare conducting compounds. Against the RPA on its own structures, on Cu, Ru, Mo and TiN, r²SCAN+rVV10 bound molecules more strongly by 0.42 eV on average (44%, in 38 cases), and atoms and radicals by 0.45 eV (12%, in 17). rev-vdW-DF2 did so by 21% and 13%. In 70 random cases, two searches that were at least as thorough as this one differed by over 0.05 eV in five (by up to 1.2 eV, or about 50%), and in a sixth only one of them found a minimum with the molecule whole. So a lower structure is missed in a few per cent or more. In 25 cases, 1.3 to 2 times the area moved the energy by 0.02 eV on average (1%), and 0.19 at most. On ten metallic faces two more held layers moved CO's and O's energies by 0.06 eV on average (2%), and by 0.13 at most.", "doubts": ["Some of these results are doubtful; see the notes after them."], "adsorption_energy_eV": {"r²SCAN+rVV10": -1.88, "rev-vdW-DF2": -1.63, "vdW-DF2": null}, "why_null": {"vdW-DF2": "It didn't keep this form in that functional. It is split into BCl2 (bonded to the surface's O and Pt) and Cl (bonded to the surface's Pt). Within the adsorbate 1 B–Cl bond opened. Within the slab 2 Pt–O bonds opened."}, "agreement": "The 2 functionals agree on the sign. They span 0.25 eV, or 13% of r²SCAN+rVV10's value.", "in_r²SCAN+rVV10": {"geometry": {"about": "A bond here is a distance within 0.4 Å of the sum of two covalent radii, or 0.3 Å with H.", "binding": "Its B is bonded to 1 O of the surface; 2 of its Cl are each bonded to 1 Pt of the surface. Within the slab 2 Pt–O bonds opened.", "bonds_to_the_surface": {"adsorbate B (which had bonds to 3 Cl) to surface O (which had bonds to 3 Pt)": {"ang": [1.33], "bond_index_ICOBI": [1.21]}, "adsorbate Cl (which had bonds to 1 B) to surface Pt (which had 1 O among its neighbours)": {"ang": [2.35], "bond_index_ICOBI": [0.36]}, "adsorbate Cl (which had bonds to 1 B) to surface Pt": {"ang": [2.37], "bond_index_ICOBI": [0.34]}}, "height_of_its_lowest_Cl_over_the_outermost_O_ang": 1.0, "its_most_changed_bonds_free_and_adsorbed_ang": {"B–Cl": [[1.739, 2.074], [1.739, 2.019], [1.739, 1.779]]}, "angles_free_and_adsorbed_deg": {"at its bonded B": [[120.0, 120.0, 120.0], [98.7, 105.3, 106.3]]}, "largest_move_in_the_slab_but_for_H_ang": {"O": 1.83}, "shortest_distance_to_its_periodic_images_ang": 8.0}, "parts_of_the_energy_eV": {"straining_the_slab": 2.26, "straining_the_adsorbate": 3.21, "joining_the_two_in_those_shapes": -7.35}, "rVV10's_term_within_the_whole_eV": -0.49, "bader_charges_e": {"net_on_the_adsorbate's_atoms": 0.55, "at_its_closest_bonds_before_and_after": {"adsorbate B (which had bonds to 3 Cl)": [2.12, 2.12], "surface O (which had bonds to 3 Pt)": [-0.74, -1.29], "surface Pt (which had 1 O among its neighbours)": [0.25, 0.14], "adsorbate Cl (which had bonds to 1 B)": [-0.71, -0.43]}}, "dipole_of_the_free_adsorbate_debye": 0.0, "work_function_clean_and_covered_eV": [5.89, 6.33], "d_band_centre_of_the_clean_site_from_the_fermi_level_eV": {"Pt": -2.83}, "vibrations": {"about": "Harmonic and unscaled. The slab is fixed but for atoms bonded to the adsorbate (unless 6.5 or more times as heavy as their partner), so some modes are partly the slab's. The zero-point change is with all of it fixed. The adsorbed list has only modes with over 12% of their kinetic energy on the adsorbate. Modes against the surface are rough, and those under 100 cm⁻¹ aren't listed.", "free_per_cm": [956, 953, 471, 455, 254, 254], "adsorbed_per_cm": [1250, 739, 565, 388, 350, 291, 282, 232, 227, 157, 133, 132, 107, 101], "change_of_zero_point_energy_on_adsorption_eV": 0.02}, "other_relaxed_structures": [{"binding": "It is split into BCl2 (bonded to the surface's O) and Cl (bonded to the surface's Pt). Within the adsorbate 1 B–Cl bond opened.", "energy_from_the_same_zero_eV": -1.47}], "structure": {"about": "In Å, from the slab's nearest atom, with z along the outward normal.", "cell_ang": [[11.102, 0.0, 0.0], [-5.551, 9.615, 0.0], [0.0, 0.0, 29.0]], "adsorbate": ["B -0.02 -1.10 0.76", "Cl -1.51 -2.38 0.32", "Cl 1.59 -2.33 0.34", "Cl -0.02 -0.92 2.53"], "nearest_atoms_of_the_slab": ["O 0.00 0.00 0.00", "Pt 1.39 -2.42 -2.01", "Pt -1.43 -2.44 -2.05", "Pt -0.01 -0.02 -1.99", "O -4.22 -0.84 -0.91", "O -1.43 -5.67 -0.91", "Pt 2.72 -0.05 -2.11", "Pt 4.13 -2.44 -2.15", "Pt -4.23 -2.50 -2.04", "Pt -2.80 0.01 -2.07", "Pt 2.69 -4.84 -2.08", "Pt -2.88 -4.84 -2.05", "Pt 0.02 -4.83 -2.06"]}}, "as_the_other_functionals_relaxed_it": {"rev-vdW-DF2": {"lattice_longer_by_percent": 0.7, "bond_from_its_B_to_O_ang": 1.34}}, "orbital_levels_from_the_vacuum_eV": {"about": "An empty level within 1.2 eV of the vacuum is left out.", "r²SCAN+rVV10": {"free_adsorbate": {"highest_filled": -8.0, "lowest_empty": -2.4}}}, "notes_on_the_results": {"doubts": ["It counts as whole, but has 1 B–Cl bond stretched by over 18%, and so has gone part of the way to a reaction."]}, "runs_below": "They are those on the slab with its adsorbate, and any that ran out of memory. The references' had like inputs, and are left out with their warnings. The first steps were stopped after six on purpose, which the DFT code can call a failure.", "run_times": ["relaxations with a learned potential, and not DFT (72 atoms): 20 s on one shared H100.", "search for poses with the learned potential PET-MAD-S 1.6.0 and D3 (72 atoms): 636 s on 16 vCPUs (AMD EPYC).", "r²SCAN+rVV10 first steps from several poses in the DFT code, 3 runs (72 atoms): 669 to 1,401 s each on 8 vCPUs (Intel Xeon).", "r²SCAN+rVV10 relaxation (72 atoms): 342 s on 8 vCPUs (AMD EPYC).", "r²SCAN+rVV10 forces at displaced structures, for vibrations, in the DFT code (72 atoms): 2,976 s on 8 vCPUs (AMD EPYC).", "r²SCAN+rVV10 single point, 2 runs (72 atoms): 602 to 1,729 s each on 8 vCPUs (Intel Xeon).", "rev-vdW-DF2 relaxation (72 atoms): 253 s on 8 vCPUs (Intel Xeon).", "rev-vdW-DF2 single point (72 atoms): 163 s on 8 vCPUs (Intel Xeon).", "vdW-DF2 relaxation (72 atoms): 571 s on 8 vCPUs (AMD EPYC).", "vdW-DF2 single point (72 atoms): 137 s on 16 vCPUs (Intel Xeon)."]}